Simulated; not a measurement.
{"title": "Selective deposition: H₂ [hydrogen] on what Ru(EtCp)(dmpd) [(2,4-dimethylpentadienyl)(ethylcyclopentadienyl)ruthenium] leaves on amorphous WO₃ with 4.1 OH per nm² (a model of tungsten's native oxide)", "notation": "A star marks what is bound to the surface. EtCp is ethylcyclopentadienyl and dmpd is 2,4-dimethylpentadienyl. Where an atom is called the face's, it may be the fragment's.", "series": [{"series": "Selective deposition: H₂ [hydrogen] on what Ru(EtCp)(dmpd) [(2,4-dimethylpentadienyl)(ethylcyclopentadienyl)ruthenium] leaves on each surface", "what_changes": "the surface"}, {"series": "Selective deposition: H₂ [hydrogen] on what each precursor leaves on amorphous WO₃ with 4.1 OH per nm² (a model of tungsten's native oxide)", "what_changes": "the precursor"}, {"series": "Selective deposition: each co-reactant on what Ru(EtCp)(dmpd) [(2,4-dimethylpentadienyl)(ethylcyclopentadienyl)ruthenium] leaves on amorphous WO₃ with 4.1 OH per nm² (a model of tungsten's native oxide)", "what_changes": "the co-reactant"}], "method": {"slab": "The slab is a free film of fixed area, which a learned potential quenched from the melt, gave three split water molecules on top, and annealed. r²SCAN+rVV10 then relaxed it, and found no lower form in three anneals of 2 ps from 700 K. Its lower part is held, and its back is bare. It carries the product of the fastest first reaction that was found, O–H* + Ru(EtCp)(dmpd) → O–Ru(EtCp)* + Hdmpd. For this record DFT relaxed all but the 41 held atoms of the slab's 121 (RuW₂₄C₇H₁₄O₇₅), in a periodic cell of 13.00 by 13.00 Å at 120° (1.46 nm²) that is 30 Å high.", "dft": "Plane-wave PAW DFT, with a cutoff of 540 eV (around which the plane waves fade out), the Γ point alone, Gaussian smearing of 0.01 eV and a dipole correction. Each gas is one molecule in a box, at the same cutoff. Structures were converged on r²SCAN+rVV10's own forces, to 0.03 eV/Å unless a doubt says otherwise, by our optimiser, in which a learned potential only chooses the next point. Each energy is then a single point with a search for lower electronic states, magnetic ones included. The values in HSE06-D3(BJ), optB88-vdW and rev-vdW-DF2 are such single points on r²SCAN+rVV10's structures, and not those methods' own minima or saddles. The values on a finer k-mesh are single points on the same structures. ωB97M-V was run only where r²SCAN+rVV10 gives the slab a gap of over 1.2 eV in all the states concerned.", "search_for_poses": "The bound state is the lowest unreacted one that the searches for reactions met, so only places near the reacting sites were tried.", "search_for_reactions": "The sorts of reaction were chosen by rule, from the molecule's groups and the face's sites. Each was searched with the potential PET-MAD (PET-MAD-S 1.6, learned from r²SCAN without spin), with D3(BJ) added, from many docked starts at a few sites of each kind, by climbing from half-made bonds and by driving them. A second search with a learned potential proposed further paths. DFT followed the likeliest paths of the likeliest sorts, going by their tops and by how firmly their products are held. A product is its own path's, where one was joined, and a lower one may lie at another site. A saddle has a negative curvature in DFT, and was followed down on both sides. No barrier was searched for between the gas, the bound state and a path's own start. A lower path, or another reaction altogether, may exist.", "warnings": "The optimiser's points go through the program's interface for dynamics, which can warn of a trajectory's energy whenever the search jumps to an unrelated structure. A real change of electronic state at a given structure shows against its single point, and is then listed as a doubt.", "states": "All of these are r²SCAN+rVV10's, unless a key names another method. An atom's number is its place in the cell, and a bonded neighbour is any atom within about 1.3 times the sum of the covalent radii, which at a saddle can be a mere contact. Energies count from the surface before the step, with any arriving gas far away. An imaginary wavenumber is from DFT's curvature along a direction that the optimiser's model gave, so its size is a lower limit. Atoms' moments are Hirshfeld's. A slab's gap and edges are those of the whole thin slab at its k-points, surface states and underside included, so they aren't the material's own. Where a molecule has no bound empty level, its LUMO is a state of its box. The dipole is the whole cell's, and is positive where its positive end is on top. Positions are those of the molecule and the atoms that hold it, with the vacuum along +z."}, "known_errors": ["This method's transition states missed our check against measurements: r²SCAN+rVV10 put 18 of 19, mostly of small molecules on silicon and metals, lower against the gas than experiments do, and was off by 0.38 eV on average (76% of their mean size, or 3.7 decades in a rate at 250 °C), and rev-vdW-DF2 by 0.30 eV (59%). A second check judged r²SCAN+rVV10's mean errors by pass marks that we fixed beforehand. Its measurements are mostly of small molecules, and its desorptions mostly of weakly bound ones, near 200 K. The 55 free-energy barriers to desorption from metals were 22% off, mostly too high, which passes, but is no better than guessing one value for all (rev-vdW-DF2 was 30% off, mostly too low, and misses). Without Au and Ag r²SCAN+rVV10's error is 32%, which would miss. The 31 on bare oxides and graphite were 18% off, which passes (rev-vdW-DF2 was 29% off, and misses). The 20 prefactors of desorption were 1.5 decades off, mostly too high, which only just passes, but is no better than guessing one value for all. The 16 free-energy barriers to a first reaction on metals were 26% off, mostly too low, which misses (rev-vdW-DF2 was 26% off, mostly too low, and misses). The 14 free-energy barriers to a layer's decomposition on metals were 51% off, mostly too high, which misses, and is no better than guessing one value for all (rev-vdW-DF2 was 50% off, and misses). The worst was four times too high, in a perfect layer that left its fragments no free site, and 3 more layers gave no value. The 10 chances that a precursor reacts at a collision were 4.2 decades off, too high in 8, which misses, and is no better than guessing one value for all (rev-vdW-DF2 was 4.0 decades off, too high in 8, and misses). About half of those references are our estimates from the dose that saturates a face, whereas the calculation is for its best site. The 12 chances that H₂ or CH₄ reacts at a collision with a metal were 1.6 decades off, too high in 12, which passes (rev-vdW-DF2 was 1.0 decades off, too high in 10, and passes). The 43 full layers' densities were 27% off, which misses. On metals the outcome was right for 42 of 43 molecules that react on heating, and 18 of 27 that leave whole, which misses. Another 5 of its slowest cases hadn't ended. No rate was checked for a precursor of Mo, Ru or Hf, on a native oxide, or for any precursor on a layer.", "In r²SCAN+rVV10, 39 bound states moved by 0.02 eV on average (1% of the binding), and by 0.2 eV at most. The tops of 34 fastest reactions moved by 0.11 eV (11% of the barrier): four were lower by 0.1 to 0.5 eV, and three were higher, the worst by 0.8 and 1.2 eV. Once a slower reaction's top fell by 0.5 eV, which made it the fastest. Both searches share their potentials and their rules for sites, so they can miss the same path.", "Outside the rates, energies are electronic ones, extrapolated to no smearing, with no zero-point, thermal or entropy terms and no spin–orbit coupling. They hold for this slab and coverage, and the slab's size wasn't varied for this case.", "The face is one ideal slab, without steps, defects or impurities other than any that its description names, and it carries one such molecule in each cell.", "These are calculated steps on ideal slabs, and no forecast of whether or where a film grows, even where the methods agree. A rule that we built on such steps called 22 of 50 published cases of selective deposition rightly (44%), where always saying “no selectivity” gets 25."], "doubts": ["This is one patch of 1.5 nm² of one glass, whose sites differ from each other and from other patches'. All of its W is W(VI), where a real native oxide has lower oxides and the metal beneath it, which can take or give electrons.", "The fragment is taken as given. By r²SCAN+rVV10 at 250 °C and 10 Pa it forms at 10^3.3 s⁻¹ for each site. That first reaction has doubts of its own.", "Some of these results are doubtful; see the notes after them."], "binding": {"value": {"quantity": "adsorption energy, which is negative where it binds. With its sign turned it's the barrier to desorption, if none lies in the way of adsorption", "eV": {"r²SCAN+rVV10": -0.49, "HSE06-D3(BJ)": -0.53, "optB88-vdW": -0.36, "rev-vdW-DF2": -0.37, "r²SCAN+rVV10 on a finer k-mesh": -0.49}, "agreement": "The slab's 4 methods with dispersion agree on the sign, and span 0.17 eV, or 35% of r²SCAN+rVV10's value."}, "held_by": "2 bonds between its H and the face's Ru", "shortest_distances_Å": {"its H to the face's Ru": 1.76}, "its_most_stretched_bond": "H–H, by 15%", "states": {"the surface alone": {"bonded_neighbours_Å": {"Ru105": "O56 1.99, O55 2.05, C110 2.10, C112 2.10, C107 2.11, C106 2.12, C111 2.14"}, "bader_charges_e": {"Ru105": 0.95}, "gap_eV": {"r²SCAN+rVV10": 0.9, "HSE06-D3(BJ)": 1.65}, "band_edges_from_the_vacuum_eV": {"r²SCAN+rVV10": {"highest_filled": -5.17, "lowest_empty": -4.27}, "HSE06-D3(BJ)": {"highest_filled": -5.82, "lowest_empty": -4.17}}, "dipole_e_Å": 1.24}, "the free molecule": {"bonded_neighbours_Å": {"H122": "H123 0.74", "H123": "H122 0.74"}, "bader_charges_e": {"H122": 0.0, "H123": 0.0}, "homo_lumo_gap_eV": {"r²SCAN+rVV10": 10.91, "HSE06-D3(BJ)": 11.49}}, "the bound molecule": {"bonded_neighbours_Å": {"Ru105": "H122 1.76, H123 1.78, O56 2.06, O55 2.07, C111 2.14, C110 2.14, C112 2.15, C106 2.16, C107 2.17", "H122": "H123 0.85, Ru105 1.76", "H123": "H122 0.85, Ru105 1.78"}, "bader_charges_e": {"Ru105": 0.96, "H122": 0.0, "H123": -0.02, "sum over the atoms from the gas": -0.02}, "gap_eV": {"r²SCAN+rVV10": 1.15, "HSE06-D3(BJ)": 1.95}, "dipole_e_Å": 1.37}}, "vibrations": {"method": "r²SCAN+rVV10, harmonic, with imaginary wavenumbers written as negative", "moving_atoms": "H2", "zero_point_energy_less_the_reactants_eV": 0.14, "wavenumbers_per_cm": [2949, 1640, 958, 524, 475, 222]}, "positions_Å": "Ru105 10.80 2.76 18.33; H122 9.49 1.70 18.85; H123 9.08 2.32 18.43"}, "notes_on_the_binding": ["HSE06-D3(BJ)'s values are less sure, since the program warned of the surface alone and the bound molecule (dispersion reference change)."], "reactions": [{"sort": "transfer of its hydrogen to the fragment's EtCp", "equation": "Ru(EtCp)* + H₂ → RuH* + EtCpH", "outcome": "DFT's search first gave no path. All the structures that it had calculated, on any proposed path, were then linked to their near neighbours. The top that is given is the highest structure on the lowest such chain from the whole molecule to a product of this sort, perhaps at another site. That product is the one given on the surface. The products apart are the first search's, at the same site. Any doubts or notes on a saddle or a path are the first search's. The product has a lower form, which DFT relaxed from another start, and the way to it wasn't calculated.", "doubts": ["Its top is the highest structure on the lowest way through all that DFT's search calculated, and may be no true saddle."], "values": [{"quantity": "barrier, from the bound molecule to the approximate top", "eV": {"r²SCAN+rVV10": 1.45, "HSE06-D3(BJ)": 1.59, "optB88-vdW": 1.35, "rev-vdW-DF2": 1.36, "r²SCAN+rVV10 on a finer k-mesh": 1.45}, "agreement": "The slab's 4 methods with dispersion span 0.24 eV, or 17% of r²SCAN+rVV10's value."}, {"quantity": "energy of the approximate top, from the reactants apart", "eV": {"r²SCAN+rVV10": 0.96, "HSE06-D3(BJ)": 1.06, "optB88-vdW": 0.98, "rev-vdW-DF2": 1.0, "r²SCAN+rVV10 on a finer k-mesh": 0.96}, "agreement": "The slab's 4 methods with dispersion agree on the sign, and span 0.10 eV, or 10% of r²SCAN+rVV10's value."}, {"quantity": "reaction energy with all the products on the surface, from the reactants apart", "eV": {"r²SCAN+rVV10": 0.05, "HSE06-D3(BJ)": 0.13, "optB88-vdW": 0.11, "rev-vdW-DF2": 0.11, "r²SCAN+rVV10 on a finer k-mesh": 0.05}, "agreement": "The slab's 4 methods with dispersion agree on the sign, and span 0.08 eV, about a value near zero."}, {"quantity": "reaction energy with the by-product in the gas, from the reactants apart", "eV": {"r²SCAN+rVV10": 3.62, "HSE06-D3(BJ)": 3.73, "optB88-vdW": 3.5, "rev-vdW-DF2": 3.43, "r²SCAN+rVV10 on a finer k-mesh": 3.62}, "agreement": "The slab's 4 methods with dispersion agree on the sign, and span 0.30 eV, or 8% of r²SCAN+rVV10's value."}, {"quantity": "the same, with the product in its settled form", "eV": {"r²SCAN+rVV10": 2.97, "HSE06-D3(BJ)": 3.07, "optB88-vdW": 2.88, "rev-vdW-DF2": 2.75, "r²SCAN+rVV10 on a finer k-mesh": 2.97}, "agreement": "The slab's 4 methods with dispersion agree on the sign, and span 0.32 eV, or 11% of r²SCAN+rVV10's value."}, {"quantity": "desorption energy of the by-product, which includes the surface's relaxation afterwards, with no barrier searched for", "eV": {"r²SCAN+rVV10": 3.58, "HSE06-D3(BJ)": 3.6, "optB88-vdW": 3.39, "rev-vdW-DF2": 3.33, "r²SCAN+rVV10 on a finer k-mesh": 3.58}, "agreement": "The slab's 4 methods with dispersion agree on the sign, and span 0.27 eV, or 8% of r²SCAN+rVV10's value."}], "notes": ["HSE06-D3(BJ)'s values are less sure, since the program warned of the surface before the step, the surface after the step, the approximate top, the settled product and the products together on the surface (dispersion reference change, unconfirmed state)."], "states": [{"state": "the approximate top", "lengths_Å": {"H123–C110": 1.1, "Ru105–H122": 1.57, "H122–H123": 3.01, "Ru105–C106": 2.12, "Ru105–C107": 2.13, "Ru105–C110": 2.6, "Ru105–C111": 2.46, "Ru105–C112": 2.34}, "bonded_neighbours_Å": {"Ru105": "H122 1.57, O56 1.93, O55 2.07, C106 2.12, C107 2.13, C112 2.34, C111 2.46", "C106": "H113 1.08, C107 1.43, C112 1.45, Ru105 2.12", "C107": "C106 1.43, C108 1.50, C110 1.53, Ru105 2.13", "C110": "H123 1.10, H119 1.10, C111 1.52, C107 1.53", "C111": "H120 1.09, C112 1.39, C110 1.52, Ru105 2.46", "C112": "H121 1.09, C111 1.39, C106 1.45, Ru105 2.34", "H122": "Ru105 1.57", "H123": "C110 1.10"}, "bader_charges_e": {"Ru105": 0.96, "C106": -0.11, "C107": -0.08, "C110": 0.0, "C111": -0.14, "C112": -0.08, "H122": -0.1, "H123": 0.02}, "gap_eV": {"r²SCAN+rVV10": 0.73, "HSE06-D3(BJ)": 1.46}, "dipole_e_Å": 1.55}, {"state": "the surface after the step", "is": "a minimum", "lengths_Å": {"Ru105–H122": 1.57}, "bonded_neighbours_Å": {"Ru105": "H122 1.57, O55 1.84, O56 1.85", "H122": "Ru105 1.57"}, "bader_charges_e": {"Ru105": 0.91, "H122": -0.12}, "gap_eV": {"r²SCAN+rVV10": 1.04, "HSE06-D3(BJ)": 2.03}, "band_edges_from_the_vacuum_eV": {"r²SCAN+rVV10": {"highest_filled": -5.98, "lowest_empty": -4.94}, "HSE06-D3(BJ)": {"highest_filled": -6.75, "lowest_empty": -4.72}}, "dipole_e_Å": 0.69}, {"state": "the settled product", "bonded_neighbours_Å": {"Ru105": "H122 1.56, O100 2.01, O56 2.02, O8 2.10, O52 2.14", "H122": "Ru105 1.56"}, "bader_charges_e": {"Ru105": 0.98, "H122": -0.05}, "gap_eV": {"r²SCAN+rVV10": 0.91, "HSE06-D3(BJ)": 1.89}, "dipole_e_Å": 0.32}, {"state": "the products together on the surface", "bonded_neighbours_Å": {"Ru105": "H122 1.53, O56 2.00, O55 2.05, C106 2.10, C112 2.11, C111 2.20, C107 2.21", "C106": "H113 1.08, C107 1.42, C112 1.45, Ru105 2.10", "C107": "C106 1.42, C108 1.49, C110 1.52, Ru105 2.21", "C110": "H123 1.09, H119 1.10, C111 1.52, C107 1.52", "C111": "H120 1.08, C112 1.41, C110 1.52, Ru105 2.20", "C112": "H121 1.08, C111 1.41, C106 1.45, Ru105 2.11", "H122": "Ru105 1.53", "H123": "C110 1.09"}, "bader_charges_e": {"Ru105": 0.96, "C106": -0.14, "C107": -0.07, "C110": 0.07, "C111": -0.09, "C112": -0.13, "H122": -0.05, "H123": 0.01}, "gap_eV": {"r²SCAN+rVV10": 0.8, "HSE06-D3(BJ)": 1.59}, "dipole_e_Å": 1.31}], "positions_Å": {"the approximate top": "O55 11.39 1.13 17.12; O56 10.16 3.47 16.47; Ru105 10.98 2.90 18.12; C106 9.96 4.42 19.18; C107 11.36 4.54 19.42; C108 12.19 5.74 19.07; C109 11.56 6.61 18.00; C110 11.77 3.55 20.51; C111 10.57 2.62 20.53; C112 9.50 3.24 19.89; H113 9.33 5.10 18.63; H114 12.38 6.31 19.99; H115 13.19 5.39 18.75; H116 10.64 7.08 18.35; H117 11.29 5.98 17.14; H118 12.22 7.40 17.65; H119 11.93 4.02 21.49; H120 10.53 1.68 21.06; H121 8.49 2.84 19.84; H122 12.18 3.57 17.36; H123 12.73 3.07 20.27", "the surface after the step": "O55 10.84 0.42 17.34; O56 10.44 3.46 16.50; Ru105 11.27 2.19 17.57; H122 12.80 2.50 17.72"}}, {"sort": "scission of its H–H bond across the fragment's bond to the face", "equation": "Ru(EtCp)* + H₂ → RuH(EtCp)* + H*, with that H on an atom that held the fragment", "reacting_bonds": {"where_the_path's_search_began": "with its hydrogen going to an O atom bonded to one Ru and one W", "bonds_to_form": ["H123–O56", "Ru105–H122"], "bonds_to_break": ["H122–H123"], "bonds_free_to_break_or_stay": ["Ru105–O56"]}, "outcome": "One saddle was found on the path.", "doubts": ["Some of these results are doubtful; see the notes after them."], "values": [{"quantity": "barrier, from the bound molecule to the highest saddle", "eV": {"r²SCAN+rVV10": 1.2, "HSE06-D3(BJ)": 1.3, "optB88-vdW": 1.16, "rev-vdW-DF2": 1.1, "r²SCAN+rVV10 on a finer k-mesh": 1.21}, "agreement": "The slab's 4 methods with dispersion span 0.20 eV, or 17% of r²SCAN+rVV10's value."}, {"quantity": "energy of the highest saddle, from the reactants apart", "eV": {"r²SCAN+rVV10": 0.71, "HSE06-D3(BJ)": 0.77, "optB88-vdW": 0.8, "rev-vdW-DF2": 0.73, "r²SCAN+rVV10 on a finer k-mesh": 0.71}, "agreement": "The slab's 4 methods with dispersion agree on the sign, and span 0.09 eV, or 13% of r²SCAN+rVV10's value."}, {"quantity": "reaction energy with all the products on the surface, from the reactants apart", "eV": {"r²SCAN+rVV10": 0.39, "HSE06-D3(BJ)": 0.39, "optB88-vdW": 0.51, "rev-vdW-DF2": 0.5, "r²SCAN+rVV10 on a finer k-mesh": 0.43}, "agreement": "The slab's 4 methods with dispersion agree on the sign, and span 0.12 eV, or 31% of r²SCAN+rVV10's value."}], "notes": ["HSE06-D3(BJ)'s values are less sure, since the program warned of the surface before the step, the path's start, the saddle and the path's end (dispersion reference change, gap may close)."], "states": [{"state": "the saddle", "is": "a saddle", "energy_eV": 0.71, "lengths_Å": {"H123–O56": 1.11, "Ru105–H122": 1.7, "H122–H123": 1.27, "Ru105–O56": 2.18}, "angles_deg": {"H122–H123–O56": 150, "Ru105–O56–H123": 61, "H123–H122–Ru105": 78, "O56–Ru105–H122": 71}, "imaginary_wavenumber_per_cm": 729, "bonded_neighbours_Å": {"O56": "H123 1.11, W73 1.85, Ru105 2.18", "Ru105": "H122 1.70, H123 1.90, O55 2.01, O56 2.18, C112 2.13, C111 2.14, C106 2.15, C107 2.17, C110 2.21", "H122": "Ru105 1.70", "H123": "O56 1.11, Ru105 1.90"}, "bader_charges_e": {"O56": -1.1, "Ru105": 0.9, "H122": -0.3, "H123": 0.5, "sum over the atoms from the gas": 0.19}, "gap_eV": {"r²SCAN+rVV10": 0.38, "HSE06-D3(BJ)": 0.84}, "dipole_e_Å": 0.96}, {"state": "the path's end", "is": "a minimum", "energy_eV": 0.39, "lengths_Å": {"H123–O56": 0.97, "Ru105–H122": 1.59, "H122–H123": 2.5, "Ru105–O56": 2.13}, "bonded_neighbours_Å": {"O56": "H123 0.97, W73 2.01, Ru105 2.13", "Ru105": "H122 1.59, O55 2.04, O56 2.13, C112 2.13, C106 2.15, C111 2.18, C107 2.24, C110 2.29", "H122": "Ru105 1.59", "H123": "O56 0.97"}, "bader_charges_e": {"O56": -1.2, "Ru105": 0.99, "H122": -0.15, "H123": 0.62, "sum over the atoms from the gas": 0.47}, "moments_muB": {"cell": 0.0, "Ru105": 0.68, "W81": -0.18, "C110": 0.13, "W33": -0.11}, "gap_eV": {"r²SCAN+rVV10": 0.15, "HSE06-D3(BJ)": 0.38}, "dipole_e_Å": 1.4}], "notes_on_the_results": {"doubts": ["A lower electronic state turned up at the path's end, and was relaxed there. The path itself was followed in a higher one."]}}], "rates": {"about": "Rates are by transition-state theory, from each named method's energies on r²SCAN+rVV10's structures, with a value for each temperature. The spread is the range of the methods' logarithms. rev-vdW-DF2 and optB88-vdW are close kin, so their agreement shows little. Gases are ideal, with their translation, rigid rotation, symmetry number and spin. Calculated vibrations are r²SCAN+rVV10's harmonic ones, of the whole molecule and of the surface's light atoms that it engages. A small imaginary one counts as real, and any under 50 cm⁻¹ is raised to that. Estimated vibrations come from a rule of ours, which turns a gas's rigid motions into soft vibrations and is fitted to calculated ones, so their prefactors are only typical ones. On 919 calculated states, most of them outside that fit, it misses the free energy's thermal part by 12% on average (about 13-fold in a rate at 280 °C), and by far more with bulky ligands, so it's shifted to match a like calculated state where there is one. Where H₂ meets a precursor's fragment, the estimate for a top or an added product is instead the median of the like calculated ones, which misses those by 7% on average. Every site is taken to cover 0.2 nm², to match the calculated one, to ignore its neighbours and to trap each molecule that strikes it while it's empty. Desorption follows from that by detailed balance. “At once” marks a constant over kT/h, about 10¹³ s⁻¹, where this theory fails and no spread is given. A reaction's rate is how fast an unreacted site is converted for good, if that were its only reaction. A product can fall back until its by-product leaves, or until a further step uses it up, which is assumed to take a second. Only the time that a site spends unreacted is counted, so a rate can exceed that step's. The rate includes the wait for a molecule, so it can't exceed the collisions, and methods that all reach that limit may still differ on the barrier. Tunnelling, other conformers and a weakly bound molecule's free gliding are left out, so the spread isn't the whole error. These are single steps on an ideal face, and not rates of growth.", "celsius": [150, 250, 350, 450], "gas_pressure_Pa": 10, "log10_collisions_with_a_site_per_second": [5.3, 5.2, 5.2, 5.1], "the_whole_molecule": {"vibrations": "calculated", "entropy_of_adsorption_J_per_mol_K_at_250_C_and_1_bar": -119, "desorption": {"log10_prefactor_per_second_at_250_C": 15.2, "arrhenius_activation_energy_eV_at_250_C": {"r²SCAN+rVV10": 0.4, "rev-vdW-DF2": 0.27, "optB88-vdW": 0.27, "HSE06-D3(BJ)": 0.44}, "log10_rate_constant_per_second": {"r²SCAN+rVV10": [10.5, 11.4, 12.0, 12.4], "rev-vdW-DF2": [12.0, 12.6, 13.0, "at once"], "optB88-vdW": [12.0, 12.6, 13.0, "at once"], "HSE06-D3(BJ)": [10.0, 11.0, 11.7, 12.1], "spread": [2.0, 1.6, 1.3, null]}}, "log10_share_of_sites_taken_if_it_did_not_react": {"r²SCAN+rVV10": [-5.2, -6.2, -6.8, -7.3], "rev-vdW-DF2": [-6.7, -7.4, -7.8, -8.2], "optB88-vdW": [-6.7, -7.4, -7.8, -8.2], "HSE06-D3(BJ)": [-4.7, -5.8, -6.5, -7.0], "spread": [2.0, 1.6, 1.3, 1.2]}}, "reactions": [{"equation": "Ru(EtCp)* + H₂ → RuH* + EtCpH", "note": "An approximate top stands in for its transition state, so its rate is rough. By r²SCAN+rVV10 at 150 °C its product mostly falls back, so its rate rests on the assumed further step, and would be higher if that is quicker.", "vibrations": "calculated and estimated", "over_its_transition_state_from_the_bound_molecule": {"log10_prefactor_per_second_at_250_C": 12.7, "arrhenius_activation_energy_eV_at_250_C": {"r²SCAN+rVV10": 1.42, "rev-vdW-DF2": 1.33, "optB88-vdW": 1.31, "HSE06-D3(BJ)": 1.56}, "log10_rate_constant_per_second": {"r²SCAN+rVV10": [-4.2, -1.0, 1.2, 2.8], "rev-vdW-DF2": [-3.1, -0.1, 2.0, 3.5], "optB88-vdW": [-2.9, 0.1, 2.1, 3.6], "HSE06-D3(BJ)": [-5.8, -2.3, 0.2, 1.9], "spread": [2.9, 2.4, 1.9, 1.7]}}, "log10_reverse_rate_constant_per_second": {"r²SCAN+rVV10": [3.8, 5.6, 6.8, 7.8], "rev-vdW-DF2": [4.0, 5.8, 7.0, 7.9], "optB88-vdW": [4.2, 6.0, 7.2, 8.0], "HSE06-D3(BJ)": [3.6, 5.4, 6.7, 7.6], "spread": [0.6, 0.6, 0.5, 0.4]}, "desorption_of_its_by_product": {"log10_prefactor_per_second_at_250_C": 18.3, "arrhenius_activation_energy_eV_at_250_C": {"r²SCAN+rVV10": 3.35, "rev-vdW-DF2": 3.1, "optB88-vdW": 3.17, "HSE06-D3(BJ)": 3.37}, "log10_rate_constant_per_second": {"r²SCAN+rVV10": [-21.6, -13.9, -8.8, -5.0], "rev-vdW-DF2": [-18.6, -11.6, -6.8, -3.3], "optB88-vdW": [-19.4, -12.2, -7.3, -3.7], "HSE06-D3(BJ)": [-21.9, -14.2, -8.9, -5.2], "spread": [3.3, 2.6, 2.1, 1.9]}}, "log10_rate_of_first_reaching_its_product_per_site_per_second": {"r²SCAN+rVV10": [-9.4, -7.1, -5.6, -4.4], "rev-vdW-DF2": [-9.8, -7.5, -5.9, -4.7], "optB88-vdW": [-9.6, -7.3, -5.7, -4.6], "HSE06-D3(BJ)": [-10.5, -8.0, -6.3, -5.1], "spread": [1.1, 0.9, 0.7, 0.7]}, "log10_rate_per_site_per_second_if_it_were_the_only_reaction": {"r²SCAN+rVV10": [-13.1, -12.7, -12.4, -12.2], "rev-vdW-DF2": [-13.8, -13.3, -12.9, -12.6], "optB88-vdW": [-13.9, -13.3, -12.9, -12.6], "HSE06-D3(BJ)": [-14.1, -13.5, -13.0, -12.7], "spread": [1.0, 0.8, 0.6, 0.5]}}, {"equation": "Ru(EtCp)* + H₂ → RuH(EtCp)* + H*, with that H on an atom that held the fragment", "note": "By r²SCAN+rVV10 at 150 °C its product mostly falls back, so its rate rests on the assumed further step, and would be higher if that is quicker.", "vibrations": "calculated", "over_its_transition_state_from_the_bound_molecule": {"log10_prefactor_per_second_at_250_C": 12.8, "log10_rate_constant_per_second": {"r²SCAN+rVV10": [-0.9, 1.7, 3.5, 4.8], "rev-vdW-DF2": [0.4, 2.7, 4.4, 5.5], "optB88-vdW": [-0.4, 2.1, 3.8, 5.1], "HSE06-D3(BJ)": [-2.1, 0.8, 2.7, 4.1], "spread": [2.5, 1.9, 1.7, 1.4]}}, "log10_rate_per_site_per_second_if_it_were_the_only_reaction": {"r²SCAN+rVV10": [-16.9, -15.7, -14.9, -14.3], "rev-vdW-DF2": [-18.2, -16.8, -15.8, -15.1], "optB88-vdW": [-18.3, -16.8, -15.8, -15.1], "HSE06-D3(BJ)": [-16.9, -15.7, -14.9, -14.3], "spread": [1.4, 1.1, 0.9, 0.8]}}]}, "notes_on_the_results": {"doubts": ["D3's coefficients for W switch near these structures, by a step of about 0.12 eV for each such atom, so HSE06-D3(BJ)'s values are less sure."]}, "run_times": ["r²SCAN+rVV10 relaxation, with the learned potential PET-MAD choosing the steps, 19 runs (106 to 123 atoms): 94 to 1,260 s each on 16 vCPUs (AMD EPYC, Intel Xeon).", "r²SCAN+rVV10 single point, with a search for lower electronic states, 32 runs (106 to 123 atoms): 145 to 1,241 s each on 16 vCPUs (AMD EPYC, Intel Xeon).", "r²SCAN+rVV10 relaxation of a molecule in the DFT code, with the learned potential PET-MAD choosing the steps, 2 runs (2 to 17 atoms): 13 to 23 s each on 8 vCPUs (AMD EPYC).", "r²SCAN+rVV10 single point of a molecule in the DFT code, with a search for lower electronic states, 4 runs (2 to 17 atoms): 18 to 62 s each on 8 vCPUs (AMD EPYC).", "search for the step's paths with the learned potential PET-MAD and D3(BJ), 2 runs (123 atoms): 2,662 to 2,790 s each on 16 vCPUs (AMD EPYC, Intel Xeon).", "first guesses at the step's saddles with the learned potential PET-MAD and D3(BJ), 2 runs (123 atoms): 332 to 384 s each on 16 vCPUs (AMD EPYC, Intel Xeon).", "searches for saddles and their ends with a learned potential, and not DFT, 5 runs (123 atoms): 13 to 207 s each on one shared H100.", "turning groups about their bonds, with no energies: 2 s on 4 vCPUs (AMD EPYC).", "checks of the proposed structures with the learned potential PET-MAD and D3(BJ) (123 atoms): 1,191 s on 8 vCPUs (AMD EPYC).", "r²SCAN+rVV10 search for saddles and their ends in the DFT code, with the learned potential PET-MAD choosing the steps, 3 runs (123 atoms): 849 to 7,370 s each on 32 vCPUs (AMD EPYC, Intel Xeon).", "anneals by molecular dynamics, and relaxations with a learned potential, and not DFT, 3 runs (106 to 123 atoms): 12 to 14 s each on one shared H100.", "rev-vdW-DF2 single point of a molecule in the DFT code, with a search for lower electronic states, 2 runs (2 to 17 atoms): 10 to 33 s each on 8 vCPUs (AMD EPYC, Intel Xeon).", "optB88-vdW single point of a molecule in the DFT code, with a search for lower electronic states, 2 runs (2 to 17 atoms): 10 to 35 s each on 8 vCPUs (AMD EPYC, Intel Xeon).", "HSE06-D3(BJ) single point of a molecule in the DFT code, with a search for lower electronic states, 2 runs (2 to 17 atoms): 9 to 46 s each on 8 vCPUs (AMD EPYC, Intel Xeon).", "rev-vdW-DF2 single point, with a search for lower electronic states, 6 runs (106 to 123 atoms): 57 to 158 s each on 16 vCPUs (AMD EPYC, Intel Xeon).", "optB88-vdW single point, with a search for lower electronic states, 6 runs (106 to 123 atoms): 49 to 421 s each on 16 vCPUs (AMD EPYC, Intel Xeon).", "HSE06-D3(BJ) single point, with a search for lower electronic states, 6 runs (106 to 123 atoms): 405 to 2,007 s each on 16 vCPUs (AMD EPYC, Intel Xeon).", "rev-vdW-DF2 single points on 3 structures in the DFT code, with a search for lower electronic states, 2 runs (123 atoms): 196 to 249 s each on 16 vCPUs (AMD EPYC, Intel Xeon).", "optB88-vdW single points on 3 structures in the DFT code, with a search for lower electronic states, 2 runs (123 atoms): 211 to 348 s each on 16 vCPUs (AMD EPYC).", "HSE06-D3(BJ) single points on 3 structures in the DFT code, with a search for lower electronic states, 2 runs (123 atoms): 1,123 to 1,318 s each on 16 vCPUs (AMD EPYC).", "r²SCAN+rVV10 single points on 3 structures in the DFT code, with a search for lower electronic states, 2 runs (123 atoms): 1,315 to 1,356 s each on 16 vCPUs (AMD EPYC).", "search for the lowest product with the learned potential PET-MAD and D3(BJ) (123 atoms): 232 s on 16 vCPUs (Intel Xeon).", "r²SCAN+rVV10 search near a path's top in the DFT code, with the learned potential PET-MAD choosing the steps (123 atoms): 252 s on 16 vCPUs (Intel Xeon).", "r²SCAN+rVV10 force constants by finite differences in the DFT code, 9 runs (121 to 123 atoms): 81 to 1,275 s each on 16 vCPUs (AMD EPYC, Intel Xeon).", "r²SCAN+rVV10 force constants by finite differences in the DFT code (2 atoms): 25 s on 8 vCPUs (AMD EPYC)."]}